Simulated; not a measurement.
{"formula": "Rb3(B12H12)I", "space_group": "R-3m", "property": "large polarons", "method": {"name": "r²SCAN, by Fröhlich's model and Feynman's solution of it, from the band masses, the Born charges and the vibrations at Γ", "program": "dft", "known_error": "In our tests on six simple semiconductors and halides, the electrons' coupling lay within 20% of the value that follows from measurements in five (listed by Devreese, arXiv:cond-mat/0004497) and was half of it in CuCl (whose measured phonon we took from memory), and holes, edges of d or f bands and compounds of Pb, Bi or Po weren't tested."}, "notes": ["Spin–orbit coupling is left out. Where an edge is made of the levels of I, other than s levels, it can change that carrier's mass severalfold, and the other values change with the mass.", "Masses are in electron masses, at the polar phonons' energy from each band edge, and α is the Fröhlich coupling. The model leaves out short-range forces, which can trap a carrier whatever its α.", "Here k is in the reciprocal vectors of the cell that is given.", "The remaining notes are on the crystal's structure and ground state.", "The gap in r²SCAN is typically 20 to 30% too narrow, by our tests.", "With spin–orbit coupling a gap in r²SCAN is usually too narrow, so it needn't be nearer the real one than the gap without."], "values": {"electron_frohlich_coupling": 4.42, "electron_polaron_binding_meV": 61, "electron_polaron_mass_m_e": 1.3, "hole_frohlich_coupling": null, "hole_polaron_binding_meV": null, "hole_polaron_mass_m_e": null, "mean_longitudinal_polar_phonon_meV": 13}, "structure": {"cell": {"a": 10.404, "c": 11.502}, "sites": [["Rb", "9d", 0.5, 0, 0.5], ["B", "18h", 0.0568, 0.9432, 0.3832], ["B", "18h", 0.0921, 0.9079, 0.5277], ["H", "18h", 0.0972, 0.9028, 0.3006], ["H", "18h", 0.1574, 0.8426, 0.5482], ["I", "3a", 0, 0, 0]], "relaxed_in": "r²SCAN", "starting_structure": "a calculated one from the Materials Project"}, "ground_state": {"method": "r²SCAN", "program": "dft", "energy_above_hull_meV_per_atom": 2, "magnetic_order": "none"}, "notes_on_the_results": {"notes": ["ε∞ is 2.89 and ε₀ is 6.90, and 1/ε∞ − 1/ε₀, as a mean over directions, is 0.202. The longitudinal polar modes that screen most lie between 9 and 14 meV.", "Electrons, at Γ: the conductivity mass is 0.42, and α uses ⟨√m⟩² = 0.42. Summed over the polar modes, α is 4.42, and with a mean phonon of 13 meV the length √(ħ/2mω) is 26.5 Å. The polaron is bound by 61.1 meV, and its mass is 1.3.", "Holes, at the zone-boundary point k = (0.5, 0, 0.5): the conductivity mass is 0.054, and α uses ⟨√m⟩² = 1.9, over 2 bands. Summed over the polar modes, α is 9.44, and with a mean phonon of 13 meV the length √(ħ/2mω) is 12.3 Å. The polaron is bound by 161 meV, and its mass is 0.073. With the band's anisotropy, the coupling is taken to add to the polaron's mass as α = 1.62 would in a round band. The bands' mixing, which is left out, would make the polaron heavier. By direction and band, the masses run from about 0.66 to 44 or more, so one mass stands for them only roughly. The polaron's binding and mass are unsure, since so strongly coupled a carrier may well trap itself and hop, which a large polaron's model doesn't describe. None of these numbers for the holes counts as a value, since in some directions their band turns back short of the energy at which its mass is fitted, which can make the conductivity mass several times too light, and since in r²SCAN another valley at a point near k = (0.24, 0.24, 0), or a flat stretch of the band, lies within 0.05 eV of their edge, and the model leaves that out."]}, "run_times": {"this_property": ["r²SCAN DFPT Γ-point phonons, permittivity and Born charges with their ground state (28 atoms, 32 k-points, further k-points of its own for the field's response): 37 s on 16 vCPUs (AMD EPYC).", "r²SCAN single point with band energies, 4 runs (28 atoms, 32 k-points): from 6 s (bands at 18 k-points) to 12 s (bands at 56 k-points) on 16 vCPUs (AMD EPYC), summing to 34 s.", "Together these used 19 vCPU-minutes."]}}